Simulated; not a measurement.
{"formula": "Ba2MgWO6", "space_group": "Fm-3m", "property": "the band gap in LAK, TASK, mTASK or HLE17, semilocal stand-ins for a hybrid", "method": {"name": "a meta-GGA made for gaps, starting from the crystal as relaxed in r²SCAN", "program": "VASP 6.6.1", "settings": {"functional": "mTASK"}, "run_in": "mTASK", "in_general": "Each meta-GGA is self-consistent on the ground state's structure and magnetic order, without spin–orbit coupling. In our tests against measured gaps, mean errors for s–p semiconductors and wide-gap insulators were: TASK +0.1 and −0.5 eV, mTASK +0.4 and +0.5, LAK −0.2 and −2.4, HLE17 −0.3 and −1.7, and r²SCAN −0.6 and −2.5. All were low for oxides with empty d shells, and TASK averaged −0.7 in oxides and fluorides. VASP gives the levels, and our own scripts find the band edges. Any check in GPAW calls Libxc through a wrapper of our own for LAK and HLE17, and makes some of its PAW files afresh."}, "structure": {"cell": {"a": 8.113}, "sites": [["Ba", "8c", 0.25, 0.25, 0.25], ["Mg", "4a", 0, 0, 0], ["W", "4b", 0.5, 0.5, 0.5], ["O", "24e", 0.262, 0, 0]], "relaxed_in": "r²SCAN", "starting_structure": "a measured one from the Crystallography Open Database"}, "values": {"band_gap_in_mTASK_in_eV": 4.0, "excess_of_the_least_direct_gap_over_the_band_gap_in_mTASK_in_eV": 0.05}, "notes_on_the_results": {"notes": ["Band gap in mTASK, by VASP, on the structure that r²SCAN gave: 4.00 eV, indirect, from Γ to X. The least direct gap is 4.05 eV, at X.", "Band gap in r²SCAN itself, by our DFT code in the ground state: 3.33 eV, indirect, from Γ to X."]}, "run_times": {"this_calculation": ["VASP, mTASK ground state and band-edge search (10 atoms, 4×4×4 k-mesh): 2.1 min on 16 vCPUs (AMD EPYC)."]}}